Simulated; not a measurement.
{"property": "capture of carriers at a defect's level", "host": "wurtzite AlN", "formula": "AlN", "space_group": "P6_3mc", "defect": "O on a site of N next to an interstitial N", "symbol": "O_N–N_i", "level": "(0/-1)", "series": ["Capture at the levels of O_N–N_i in wurtzite AlN", "Capture at the (0/-1) level of O_N in wurtzite AlN, alone and with a neighbouring defect", "Capture at the (0/-1) level of N_i in wurtzite AlN, alone and with a neighbouring defect"], "method": "Every value is calculated by DFT, and not measured, in our plane-wave PAW DFT code. Each is under its method's name: the screened hybrid HSE06; DD-r²SCAN, which is r²SCAN with a share of 1/ε∞ = 0.236 of unscreened exact exchange; the middle-range hybrid HISS; or plain r²SCAN, whose gap is too narrow. The cell has 160 sites, on r²SCAN's lattice, with one mean-value k-point and smooth cutoffs centred on 510 eV (HSE06 and HISS) and 540 eV (DD-r²SCAN and r²SCAN). Each charge's start came from a search of many sites, shapes and spins in r²SCAN and HSE06, on an earlier build, or from further HSE06 relaxations that bettered it. HSE06 relaxed those starts. To find two states that a downhill path joins, one charge's structure is then given the other charge and relaxed. Each method relaxed both states at those spins, and followed each along the line through the minima, with closed shells kept unpolarised. Lower electronic states were searched for at both minima's structures, and not at the other points. The points take a looser SCF tolerance than the default, which moved a test's energy by under 0.2 meV. Where the carrier leaves its orbital on the defect, the difference of the two curves is extended as a straight line. Levels have Kumagai and Oba's correction (Phys. Rev. B 89, 195205), and count from that method's own band edges. The ions beyond the cell are added, as a second vibration that a point charge displaces, to the relaxation energies, Huang–Rhys factors, light, barriers and cross-sections. Cross-sections follow Alkauskas, Yan and Van de Walle (Phys. Rev. B 90, 075202), on each method's anharmonic curves. All take HSE06's electron–phonon coupling with the bands within 26 meV of the edge, uncorrected for the cell's charge, and a point charge's Sommerfeld factor at HSE06's harmonic mean mass. That analysis is by our own code. There is no spin–orbit coupling, dispersion term, vibrational entropy or narrowing of the gap by vibrations.", "lab_check": {"result": "This kind missed most of the marks that were set before it was compared with measurements. Only its levels passed. The figures are HSE06's, mostly for Si, Ge and GaN, and no gate oxide or silicon nitride was checked.", "levels": "Passed in HSE06 and DD-r²SCAN, and missed in the other two. 55 of 57 were found, and missed by 0.13 eV on average (10% of the gap), and by up to 0.67. DD-r²SCAN's missed by 0.13, HISS's by 0.18 and r²SCAN's by 0.28. Differences within a host missed by 0.14 eV, which is 90% of their mean size, though those over 0.2 eV had the right sign in 93% of pairs. The only three in oxides (Ga₂O₃ and ZnO) were all about 0.4 eV too shallow (34 to 71% of their depth). HSE06's gaps of GaN and AlN are 8% too narrow, and the other hybrids' 5 to 16% too wide. Oxides' gaps may be further off.", "relaxation_energies": "Missed. 20 were too large by 0.17 eV on average (53% of the measured mean), as an offset and not a factor, and the other hybrids' were larger still. In GaN about 0.07 eV of that comes from how the measured ones are defined. Changes within a host were good to 28%, and those over 0.1 eV had the right sign in 96% of pairs. Ten phonon energies were 37% too low, largely as they leave out the ions beyond the cell.", "light": "Missed. All 16 energies were too low, by 0.45 eV on average (17%; DD-r²SCAN's missed by 12% and HISS's by 11%) and by up to 1.3 in ZnO, though changes over 0.2 eV within a host all had the right sign. Ten widths in GaN were within 11% on average, but their order was unreliable.", "cross_sections": "Missed badly. 30 of 44 got a value. The 16 that release under three times their relaxation energy were off by a median factor of 10, and by up to 10⁵. The other 14 were off by a median factor of about 6,000, and by up to 10¹⁰ or more, nearly all too low, as were all 7 at attractive centres.", "barriers": "Missed. The cross-sections' own had a value for only 11, which missed by 0.02 eV on average, or as much as their size. Of the 16 classical barriers on the curves, 8 were under 0.1 eV, and the rest were 0.12 to 2.3 eV. So a high barrier or a small cross-section here doesn't show that the real capture is slow."}, "known_error": "A random sample, of 69 levels of 25 defects, was repeated in HSE06 in a cell about twice as large, at one k-point. In gaps over 2 eV the levels moved by 0.3% of the gap on average, the relaxation energies by 1.5% of their mean and the barriers by 5% of theirs. In narrower gaps those were 1.3%, 7% and 27%, the last mostly in a few cases. Cross-sections typically moved under twofold, but at worst by over 10⁵ (in Ge). By the later, fuller set of those repeats, about one in nine distances between the minima, and one in seven Huang–Rhys factors, moved by 10% or more. Searching 26 crossings in all coordinates changed their barriers by about 20% of their mean, and lowered 5 by over 0.1 eV. In a small cell, VASP's HSE06 repeated 172 sums of the two relaxation energies to 0.3% of their mean in the wider gaps, and to 0.5% in the narrower. In one more it ended in another electronic state, and was 55% higher. A barrier that rests on an extended curve is rough. Searching 61 defects again, with three times the random moves, found a lower state at 7 of their 183 stable charges (4%).", "definitions": "Q is the mass-weighted distance along the straight line from the higher charge's minimum (x = 0) to the lower's (x = 1). A charge's relaxation energy is its energy at the other's structure above its own minimum. Its phonon energy is from the cell's curvature along Q about that minimum, and its Huang–Rhys factor counts the phonons in its relaxation. A barrier on the curves is the least classical energy at which the two states meet, with the carrier at its band's edge. Tunnelling or a crossing off the line can make a real activation energy far lower, and a repulsive centre's field adds to it. Marcus's is (released − λ)²/4λ, for the mean relaxation energy λ, where the two are within twofold. A capture is inverted if it releases more than the final charge's relaxation energy. Light's energies are vertical ones, between the level and that band's edge. They're given where they lie in the gap and both charges keep the carrier on the defect, and don't show that it glows. A width is at half height, for a Gaussian. It takes one vibration along the line for all those in the cell, and so is narrower than they would give wherever soft and stiff ones both take part. A cross-section is for direct capture by many phonons alone, into one final structure, and is the coefficient over √(3kT/m), with the density-of-states mass. It leaves out capture through excited or hydrogen-like states, other vibrations, Auger capture and light, so a real one can be far larger. The carrier is taken to be in its band, though many oxides trap holes by themselves. A host's atom between the sites, with an empty site beside it, has sometimes just swung aside by about 1 Å, with its bonds whole. A small v is a vacancy.", "notes_with_values_in_HSE06_unless_they_name_another_method": ["Some of these results are doubtful; see the notes after them."], "band_gap_eV": {"HSE06": 5.59, "DD-r²SCAN": 6.65, "HISS": 6.62, "r²SCAN": 4.91}, "level_above_valence_band_eV": {"HSE06": 3.95, "DD-r²SCAN": 4.35, "HISS": 4.53, "r²SCAN": 3.16}, "distance_between_the_minima_u½Å": {"HSE06": 4.53, "DD-r²SCAN": 4.51, "HISS": 4.5, "r²SCAN": 4.52}, "longest_move_of_an_atom_Å": {"HSE06": 0.83, "DD-r²SCAN": 0.82, "HISS": 0.82, "r²SCAN": 0.83}, "part_of_each_relaxation_energy_from_ions_beyond_the_cell_eV": 0.2, "states": [{"charge": 0, "net_spin_μB": 0, "structure_in_HSE06": "One O lies 0.93 Å from a 4-fold site of N, with 1 N at 1.44 Å and 2 Al at 1.74 to 1.83 Å. Of the host's other atoms, these have drawn apart: Al–N from 1.90 to 2.88 Å.", "relaxation_energy_eV": {"HSE06": 2.76, "DD-r²SCAN": 2.85, "HISS": 3.17, "r²SCAN": 2.34}, "phonon_energy_meV": {"HSE06": 39, "DD-r²SCAN": 40, "HISS": 42, "r²SCAN": 38}, "Huang_Rhys_factor": {"HSE06": 67.0, "DD-r²SCAN": 68.0, "HISS": 73.0, "r²SCAN": 59.0}}, {"charge": -1, "net_spin_μB": 1, "structure_in_HSE06": "One O lies between the sites, with 3 Al at 1.73 to 1.96 Å and 1 N at 2.03 Å. Of the host's other atoms, these have drawn together: Al–N from 3.08 to 2.05 Å. Of the host's other atoms, these have drawn apart: Al–N from 1.90 to 3.14 Å.", "relaxation_is_a_rough_one_from_an_extended_curve_in": "HSE06, DD-r²SCAN, HISS and r²SCAN", "relaxation_energy_eV": {"HSE06": 4.55, "DD-r²SCAN": 4.82, "HISS": 5.08, "r²SCAN": 4.28}, "phonon_energy_meV": {"HSE06": 53, "DD-r²SCAN": 54, "HISS": 55, "r²SCAN": 53}, "Huang_Rhys_factor": {"HSE06": 84.0, "DD-r²SCAN": 87.0, "HISS": 91.0, "r²SCAN": 79.0}}], "electron_capture": {"reaction": "O_N–N_i(0) + e⁻ → O_N–N_i(-1)", "centre": "neutral", "energy_released_eV": {"HSE06": 1.65, "DD-r²SCAN": 2.3, "HISS": 2.09, "r²SCAN": 1.75}, "barrier_rests_on_an_extended_curve_in": "HSE06, DD-r²SCAN, HISS and r²SCAN", "Marcus's_barrier_eV": {"HSE06": 0.28, "DD-r²SCAN": 0.15, "HISS": 0.25, "r²SCAN": 0.18}, "absorbed_light_that_frees_the_carrier_eV": {"HSE06": 4.41, "DD-r²SCAN": 5.15, "HISS": 5.26, "r²SCAN": 4.08}, "direct_multiphonon_cross_section_at_300_K_cm²": {"HSE06": 2.4e-24, "DD-r²SCAN": 6.8e-22, "HISS": 1e-23, "r²SCAN": 8.3e-23}, "its_range_among_the_hybrids_in_decades": 2.5, "in_HSE06": {"coupling_eV_per_u½Å": 0.0048, "coupling_taken_at": "O_N–N_i(-1)", "Sommerfeld_factor_at_300_K": 1.0, "coefficient_at_300_K_cm³_per_s": 5.2e-17, "cross_section_cm²": {"150 K": "under 1e-24", "450 K": 3.4e-22}}}, "hole_capture": {"reaction": "O_N–N_i(-1) + h⁺ → O_N–N_i(0)", "centre": "attractive", "energy_released_eV": {"HSE06": 3.95, "DD-r²SCAN": 4.35, "HISS": 4.53, "r²SCAN": 3.16}, "Marcus's_barrier_eV": {"HSE06": 0.01, "DD-r²SCAN": 0.02, "HISS": 0.01, "r²SCAN": 0.0}, "emitted_light_eV": {"HSE06": 1.19, "DD-r²SCAN": 1.5, "HISS": 1.36, "r²SCAN": 0.82}, "its_width_at_0_K_eV": {"HSE06": 0.56, "DD-r²SCAN": 0.57, "HISS": 0.6, "r²SCAN": 0.51}, "doubts_on_the_cross_section": "In r²SCAN the curves cross close to the minimum at which the coupling was taken, where a coupling that is linear in the move vanishes, so the cross-section may be off tenfold or more, mostly by being too small. An attractive centre often captures much faster through its hydrogen-like states.", "direct_multiphonon_cross_section_at_300_K_cm²": {"HSE06": 2e-18, "DD-r²SCAN": 4e-20, "HISS": 4.9e-19, "r²SCAN": 5.2e-17}, "its_range_among_the_hybrids_in_decades": 1.7, "in_HSE06": {"coupling_eV_per_u½Å": 0.031, "coupling_taken_at": "O_N–N_i(-1)", "Sommerfeld_factor_at_300_K": 16.0, "coefficient_at_300_K_cm³_per_s": 1.9e-11, "cross_section_cm²": {"150 K": 2.1e-18, "450 K": 3.3e-18}, "its_activation_energy_near_300_K_eV": 0.02}}, "agreement_between_methods": {"the_level_lies": {"in the gap's upper half": "HSE06, DD-r²SCAN, HISS and r²SCAN"}, "the_lower_barrier_on_the_curves_is": {"the electron's": "HSE06, DD-r²SCAN and HISS", "the hole's": "r²SCAN"}, "the_electron's_capture_is": {"not inverted": "HSE06, DD-r²SCAN, HISS and r²SCAN"}, "the_hole's_capture_is": {"inverted": "HSE06, DD-r²SCAN, HISS and r²SCAN"}, "range_of_λ_among_the_hybrids_as_percent_of_its_mean": 12}, "atoms_in_HSE06": {"orbital_that_takes_the_carrier": "By Löwdin's projections at x = 0.43 and one k-point, which can make like atoms differ, it has 41% on N1 (mostly p) and 32% on O1 (mostly p), and 3% on the half of the atoms that is furthest from the defect.", "bonds_and_near_distances_that_change_most_Å_from_0_to_-1": ["Al3–O1 2.683 → 1.962", "N1–O1 1.441 → 2.026", "Al4–N1 2.542 → 2.054", "Al2–O1 1.827 → 1.951", "Al2–N1 2.003 → 1.905", "Al3–N4 1.877 → 1.963"], "columns": "atom | place at x = 0, in Å from the defect's middle | move to x = 1, in Å | moments at x = 0 and 1, in μB | Bader charges likewise", "nearest_atoms": ["O1 | 0.00 0.00 0.00 | -0.82 0.11 0.01 | 0.00 0.23 | -1.16 -1.58", "N1 | 0.00 0.76 1.22 | 0.24 -0.02 0.39 | 0.00 0.52 | -1.46 -1.92", "Al1 | 0.00 0.54 -1.65 | -0.10 0.01 0.15 | 0.00 0.01 | 2.50 2.50", "Al2 | 0.00 -1.24 1.34 | -0.05 0.12 -0.04 | 0.00 0.01 | 2.51 2.51", "N2 | 0.00 -1.31 -1.97 | 0.03 0.03 0.04 | 0.00 0.01 | -2.46 -2.48", "Al3 | -1.64 1.58 1.41 | 0.14 -0.17 -0.10 | 0.00 0.01 | 2.48 2.51", "Al4 | 0.00 0.59 3.76 | 0.01 0.01 -0.11 | 0.00 0.03 | 2.49 2.50", "N3 | 1.59 1.53 3.29 | 0.10 0.05 0.06 | 0.00 0.10 | -2.48 -2.41", "N4 | -1.59 1.53 3.29 | -0.04 -0.02 -0.02 | 0.00 0.00 | -2.48 -2.47"]}, "curves_in_HSE06": {"columns": "x | Q in u½Å | the cell's energy in eV above its own minimum, of O_N–N_i(0) | of O_N–N_i(-1). Brackets mark a point that the curve leaves out, as one charge's electrons are changing their state there or before it, and a dash one that wasn't obtained.", "points": ["-0.83 | -3.75 | 2.597 | (4.967)", "-0.60 | -2.73 | 1.394 | (3.789)", "-0.39 | -1.77 | 0.596 | (3.004)", "-0.19 | -0.88 | 0.148 | (2.562)", "0.00 | 0.00 | 0.000 | (2.412)", "0.14 | 0.65 | 0.077 | (2.464)", "0.29 | 1.29 | 0.294 | (2.376)", "0.43 | 1.94 | 0.622 | 1.790", "0.57 | 2.59 | 1.029 | 1.102", "0.71 | 3.23 | 1.490 | 0.520", "0.86 | 3.88 | 1.996 | 0.136", "1.00 | 4.53 | 2.560 | 0.000", "1.15 | 5.19 | 3.231 | 0.153", "1.29 | 5.83 | 4.012 | 0.611", "1.43 | 6.49 | 4.979 | 1.412", "1.58 | 7.15 | (6.209) | 2.612"]}, "host_crystal": {"primitive_cell_Å": ["3.1071 0.0000 0.0000", "-1.5536 2.6908 0.0000", "0.0000 0.0000 4.9789"], "supercell_matrix": [[-4, 0, 0], [1, -2, 2], [2, 5, 0]], "nearest_image_Å": 12.4, "means_over_directions_in_r²SCAN": {"optical_permittivity": 4.24, "static_permittivity": 8.23, "mean_longitudinal_optical_phonon_meV": 113}, "masses_of_one_band_and_valley_in_HSE06": {"electron": {"density_of_states": 0.3, "harmonic_mean": 0.3}, "hole": {"density_of_states": 1.6, "harmonic_mean": 0.64}}}, "notes_on_the_results": {"notes_with_values_in_HSE06_unless_they_name_another_method": ["In O_N–N_i(-1), O has left its site.", "O_N–N_i(-1) is never the lowest charge if another defect of the same atoms counts at -2 (a negative U), by at least 0.63 eV: 0 and -2 are equal at 3.32 eV from the valence band's edge.", "In HSE06 and r²SCAN the carrier changes its orbital on the defect between the minima. The curves keep to one orbital, so barriers beyond that change are less sure.", "In HSE06, DD-r²SCAN, HISS and r²SCAN an atom moves by over 0.6 Å, so one straight vibration describes the change only roughly.", "In DD-r²SCAN and HISS the curves leave out one or more points at or between the minima, from where the energy or slope breaks from their trend, so barriers beyond that are less sure."]}, "run_times": ["HSE06 relaxation and search for lower electronic states in our DFT code, 3 runs (161 atoms): 16 to 25 s each on one H100.", "HSE06 in our DFT code: both charges' relaxations, the points of both curves, and the searches for lower electronic states (161 atoms): 175 s on one H100.", "HSE06 relaxation of the perfect supercell, and band edges in the primitive cell, in our DFT code (160 atoms): 10 s on one H200.", "HSE06 electron–phonon couplings with the band edges in our DFT code (161 atoms): 63 s on one H100.", "DD-r²SCAN in our DFT code: both charges' relaxations, the points of both curves, and the searches for lower electronic states (161 atoms): 180 s on one H100.", "DD-r²SCAN relaxation of the perfect supercell, and band edges in the primitive cell, in our DFT code (160 atoms): 15 s on one H200.", "HISS in our DFT code: both charges' relaxations, the points of both curves, and the searches for lower electronic states (161 atoms): 183 s on one H100.", "HISS relaxation of the perfect supercell, and band edges in the primitive cell, in our DFT code (160 atoms): 26 s on one H200.", "r²SCAN in our DFT code: both charges' relaxations, the points of both curves, and the searches for lower electronic states (161 atoms): 531 s on 32 vCPUs (Intel Xeon 6975P-C).", "r²SCAN relaxation of the perfect supercell, and band edges in the primitive cell, in our DFT code (160 atoms): 20 s on one H200."]}